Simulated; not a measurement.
{"formula": "CaCuSbTe3", "space_group": "P2_1/m", "property": "band gap", "method": {"name": "HSE06, without phonons or spin–orbit coupling, but for the values that name the coupling", "program": "dft", "known_error": "In our tests on 80 compounds of Cu or Ag, HSE06 missed the measured gap by 0.35 eV on average, and was usually too narrow."}, "notes": ["The change that spin–orbit coupling makes to the gap is from HSE06 made self-consistent with it.", "Coordinates of k are in the reciprocal axes of the conventional cell."], "structure": {"cell": {"a": 8.923, "b": 4.24, "c": 9.365, "beta": 101.36}, "sites": [["Ca", "2e", 0.1675, 0.25, 0.2549], ["Cu", "2e", 0.0651, 0.25, 0.5672], ["Sb", "2e", 0.6629, 0.25, 0.1514], ["Te", "2e", 0.1024, 0.25, 0.8707], ["Te", "2e", 0.5799, 0.25, 0.8247], ["Te", "2e", 0.7686, 0.25, 0.4845]], "relaxed_in": "r²SCAN+rVV10", "starting_structure": "a calculated one from the Alexandria database"}, "values": {"band_gap_eV": 1.2, "gap_type": "indirect", "valence_top_at": "zone-boundary point k = (0.5, 0, −0.5)", "conduction_bottom_at": "zone-boundary point k = (0.5, 0, 0)", "least_direct_gap_eV": 1.25, "least_direct_gap_at": "zone-boundary point k = (0.5, 0, 0)", "band_gap_with_spin_orbit_eV": 0.95, "least_direct_gap_with_spin_orbit_eV": 1.04}, "ground_state": {"method": "r²SCAN+rVV10", "program": "dft", "energy_above_hull_meV_per_atom": 82, "band_gap_eV": 0.76, "band_gap_with_spin_orbit_eV": 0.55, "magnetic_order": "none"}, "run_times": {"this_property": ["HSE06 single point with band energies, 2 runs (12 atoms): 17 s (12 k-points, bands at 3 k-points) and 44 s (48 k-points, bands at 5 k-points) on 16 vCPUs (AMD EPYC).", "HSE06 single point (12 atoms, 48 k-points): 31 s on 16 vCPUs (AMD EPYC).", "HSE06+SOC single point with band energies (12 atoms, 12 k-points, bands at 3 k-points): 59 s on 32 vCPUs (AMD EPYC).", "Together these used 56 vCPU-minutes."]}}